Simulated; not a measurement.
{"formula": "Li13In3", "space_group": "Fd-3m", "property": "Bader charges", "method": {"name": "r²SCAN, with Bader's analysis of the density", "program": "our DFT code", "known_error": "In our tests on over 100 crystals, our DFT code's and VASP's mean charges of an element differed by 0.01 e in the median, and by about 0.3 e at most, in perchlorates, where our DFT code's match a calculation with all the electrons."}, "notes": ["Sites are numbered by element in the order of the structure's list, and are given only where an element's atoms differ by 0.05 e or more.", "A Bader charge is not an oxidation state: in a salt it's usually smaller, and in an alloy it also counts how the atoms share the space.", "Our own script averages the atoms' charges, and gives any maximum of the density on a bond between two like atoms of a non-metal or metalloid to those atoms.", "Electrons between the atoms, as in an electride, count as an atom's unless the density has a maximum there."], "structure": {"origin_choice": 2, "cell": {"a": 13.284}, "sites": [["Li", "8a", 0.125, 0.125, 0.125], ["Li", "16d", 0.5, 0.5, 0.5], ["Li", "32e", 0.2442, 0.2442, 0.2442], ["Li", "48f", 0.3778, 0.125, 0.125], ["In", "8b", 0.375, 0.375, 0.375], ["In", "16c", 0, 0, 0]], "relaxed_in": "r²SCAN", "starting_structure": "a calculated one from the Materials Project"}, "values": {"mean_charges_e": {"Li": 0.84, "In": -3.63}, "charges_of_unlike_sites_e": {"In1": -4.1, "In2": -3.39}, "mean_basin_volumes_Å3": {"Li": 4.3, "In": 79.0}}, "ground_state": {"method": "r²SCAN", "program": "our DFT code", "energy_above_hull_meV_per_atom": 0, "magnetic_order": "none"}, "run_times": {"this_property": ["Our DFT code, r²SCAN single point with Bader charges (32 atoms, 6×6×6 k-mesh): 14 s on 16 vCPUs (AMD EPYC)."]}}